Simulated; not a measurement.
{"formula": "Ga4SnO7", "space_group": "Pmn2_1", "property": "point defect", "of": {"defect": "Nd on Sn's site"}, "method": {"name": "r²SCAN supercell at one k-point, searched from several starting structures in PBEsol, relaxed in VASP, given its energies by single points in our DFT code, corrected for its size, and set against HSE06's band edges, with the 4f electrons of Nd held in the core, as many as Nd³⁺ has", "program": "VASP 6.6.1 for the supercells' structures, with our DFT code for their energies, our DFT code for the band edges and the permittivity, and pydefect 0.10.1 for the correction", "known_error": "This sort of defect wasn't checked systematically, but donors' levels deeper than 0.1 eV were 0.4 eV from measured ones on average, and anion vacancies' 0.6 eV; any level at which the 4f shell of Nd gains or loses an electron is missing, and so is any charge that needs one; formation energies were 0.5 eV off for Schottky and Frenkel pairs, nearly all in halides, and a like calculation of neutral oxygen vacancies was 0.8 eV off. All those tests but the oxygen vacancies' had VASP's energies for the supercells, and not our DFT code's. The cells weren't relaxed again in our DFT code, which would usually change the energies only slightly."}, "notes": ["Charges from +1 to −1 were calculated, in a supercell of 96 atoms whose images lie 10.7 Å apart. There, at one mean-value k-point, away from Γ, VASP relaxed eight defect structures with PBEsol, and then, with r²SCAN, the best at each charge that the defect held. A relaxation stops, often at its first step in the second functional, once it is predicted to gain under 4 meV more in the first or 8 meV in the second, and that gain is counted. One that runs out of steps may have up to 50 meV left. The size correction (after Kumagai and Oba) uses a static permittivity of 6.7 to 10.3 by axis.", "The remaining notes are on the crystal's structure and ground state.", "The gap in r²SCAN is typically 20 to 30% too narrow, by our tests."], "caution": "Some of these results are doubtful; see the notes after them.", "values": {"host_band_gap_eV": 3.9, "stable_charges": [1, 0], "further_charges_may_be_stable": true, "transition_levels": [{"charges": "+1/0", "above_valence_band_eV": null, "below_conduction_band_eV": null}], "formation_energy_with_fermi_level_at_valence_band_top_eV": {"+1": -1.32, "0": null}, "formation_energy_with_fermi_level_in_mid_gap_eV": 0.63, "growth_for_these_energies": {"favours_the_defect": "most", "chemical_potentials_from_elements_at_0_K_eV": {"Nd": -5.51, "Sn": 0.0}, "in_equilibrium_with": ["the phases into which the crystal would decompose, in its place", "elemental Sn", "solid SnO₂ from the Materials Project", "solid Nd₂Sn₂O₇ from the Materials Project"]}, "unpaired_electrons_outside_4f_shells": {"+1": 0, "0": 1}}, "structure": {"cell": {"a": 12.953, "b": 5.329, "c": 5.065}, "sites": [["Ga", "4b", 0.1195, 0.1704, 0], ["Ga", "4b", 0.2441, 0.681, 0.0185], ["Sn", "2a", 0, 0.6689, 0.3467], ["O", "2a", 0, 0.329, 0.1061], ["O", "4b", 0.1188, 0.8344, 0.0965], ["O", "4b", 0.1425, 0.1784, 0.651], ["O", "4b", 0.2253, 0.3591, 0.1608]], "relaxed_in": "r²SCAN", "starting_structure": "a calculated one from the Alexandria database"}, "ground_state": {"method": "r²SCAN", "program": "our DFT code", "energy_above_hull_meV_per_atom": 95, "magnetic_order": "none"}, "notes_on_the_results": {"notes": ["Aligned by the mean electrostatic potential, HSE06's valence-band top lies 0.45 eV below r²SCAN's, and its conduction-band bottom 0.35 eV above r²SCAN's, whose gap is 3.09 eV with the supercell's settings. These values leave out spin–orbit coupling, which hardly changes the ground state's gap. Unless it is said below, a deep level stays put while those edges move, so its depth changes by that edge's shift.", "The formation energies and levels are from single points in our DFT code with r²SCAN, at the same k-point, on the structures that VASP relaxed: the perfect cell's and the defect's at a charge of +1, and also as the trapped electron distorts it. The elements' energies are our DFT code's too, as the chemical potentials are. The structures, the spins, the orbitals that decide which states count and the relaxation that follows a capture are VASP's. So are r²SCAN's own gap and band edges above. Our DFT code holds the 4f electrons of Nd in the core too, with an f projector that was set by agreement with VASP.", "It isn't known whether the defect can turn negative.", "At a charge of +1, it has 5 O at 2.26 to 2.60 Å, where Sn had 3 O at 2.18 Å, and lies 0.4 Å off the site, and 2 O atoms have moved 0.7 Å towards the defect's site. At a charge of 0 the defect has the localised electron. 36% of its orbital is on one Ga, with 30% in all on two O nearby. The Ga's 4 bonds to O, of 1.84 to 1.88 Å, lengthen by between 0.07 and 0.17 Å. The Ga moves 0.31 Å relative to those neighbours.", "These energies put the crystal 95 meV per atom above its competing phases of other formulas, so it is taken as level with them, which narrows the chemical potentials' range or fixes them.", "The following capture's numbers are only for information, and aren't settled, since the energy of one of its two charges isn't. At a charge of 0 the defect can capture a hole from the valence-band top, which frees 3.16 eV. The atoms then move, by 3.9 amu^½ Å in mass-weighted distance, and give 1.60 eV to phonons, so the emission peaks at 1.56 eV. Of that relaxation, 0.27 eV is the correction for the cell's size, mostly for the ions' polarisation beyond it. The motion and its forces are only those within the cell. By the forces that set off that motion, the phonons' mean energy is 51 meV, and so the Huang–Rhys factor is 31. That makes the band 0.68 eV wide at half its height in the cold, and 0.77 eV at 300 K. The two states' parabolas cross 0.38 eV up, which is the classical barrier to capture without light. Any error in HSE06's gap passes into these energies.", "The 4f electrons of Nd are held in the core, so any band edge, level or trapping that they would bring is left out. At a charge of −1 the extra electrons spread widely from each of the search's usual starting structures that settled in PBEsol, whose conduction band lies too low. So three distorted starting structures were relaxed again at a k-point where that band lies 0.33 eV higher. None gave a settled structure with those electrons localised in the gap. A DX centre isn't ruled out.", "At a charge of 0 the electron is loosely trapped. In our tests such ones came out up to 1.1 eV deeper than in HSE06, so that charge's energy and levels aren't settled.", "These numbers aren't settled, and are only for information. With the Fermi level at the valence-band top, the formation energy came out at 1.83 eV at a charge of 0. A localised carrier's energy is from an orbital of the distorted cell without it, and moves with its band edge from r²SCAN to HSE06. Counted from the valence-band top, the runs put the level (+1/0) at 3.16 eV.", "O₂ is taken as no richer than at 1000 K and 1 bar, and all else is at 0 K. With the Fermi level less than 1.32 eV above the valence-band top its energy is below zero, so it would form until it had pushed the Fermi level back. No growth is in equilibrium with so unstable a crystal. Its own atoms' chemical potentials are on average 0.10 eV higher than those that are used, and one element's may be many times that, which would shift the formation energies, but not the levels.", "Only the nearest neighbours are listed, so longer bonds may be left out. HSE06 often makes so wide a gap too narrow, by a few tenths of an eV or, in the widest, by over 2 eV, so levels may lie further from one edge or both than is given, and one just inside the true gap may be missed. The edges' error also passes into the formation energies of charged states, and of those with a shallow or localised carrier."]}, "run_times": {"this_property": ["Our DFT code, r²SCAN single point (24 atoms, 36 k-points): 19 s on 4 vCPUs (AMD EPYC).", "Our DFT code, HSE06 single point with band energies (24 atoms, 18 k-points, bands at 1 k-point): 94 s on 16 vCPUs (AMD EPYC).", "Our DFT code, r²SCAN single point with band energies (24 atoms, 64 k-points, bands at 4 k-points): 26 s on 4 vCPUs (AMD EPYC).", "Our DFT code, r²SCAN DFPT Γ-point phonons, permittivity and Born charges with their ground state (24 atoms, 36 k-points, further k-points of its own for the field's response): 2.2 min on 16 vCPUs (AMD EPYC).", "pydefect, finite-size charge corrections, 12 runs: 2 to 4 s each on 4 vCPUs, summing to 30 s.", "Our DFT code, r²SCAN single point, 2 runs (96 atoms, 1 k-point, charged cell): 12 s each on 16 vCPUs (Intel Xeon).", "Our DFT code, r²SCAN single point (96 atoms, 1 k-point): 26 s on 4 vCPUs (Intel Xeon).", "Our DFT code, r²SCAN single point with band energies (24 atoms, 64 k-points, bands at 14 k-points): 39 s on 4 vCPUs (Intel Xeon).", "Its runs, timed or not, include those on the perfect crystal, and any on an element, but not those behind its hull of competing phases."]}}